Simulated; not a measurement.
{"material": "amorphous MgSrO₂ on 4H-SiC", "family": "amorphous insulators on GaN and silicon carbide", "design": {"channel": "4H-SiC", "host": "Mg", "guest": "Sr", "share": 0.5, "nitrogen": 0}, "what": "one periodic stack of amorphous MgSrO₂ and 4H-SiC(0001), with two interfaces", "formula": "Mg27Sr27C120H24O66Si120", "method": "Quenched from the melt with the learned potential PET-MAD, and partly relaxed in r²SCAN with the channel's inner planes held. The barriers use this stack's line-up, HSE06 edges for the channel, and dielectric-dependent PBE0 edges for the vibrating glass. The channel is two mirrored halves, whose backs are capped with hydrogen and face each other across a gap.", "check_against_measurements": {"summary": "Barriers for holes were compared with 18 photoemission values from three groups, mostly of simple oxides on GaN. A change of insulator within one group's values was 0.63 eV off, against 1.03 eV for predicting no change, but among the metal oxides alone it was hardly better than predicting no change. Barriers for electrons failed the same check (1.6 eV off, no better than no change), and oxynitrides, the interface's own dipole and the other properties are unchecked.", "properties": {"barrier for holes": {"bar": "missed, with an error in a change of 0.63 eV, where 0.5 was allowed and predicting no change gives 1.03", "least_change_taken_as_resolved": "0.65 eV"}}, "failed": {"barrier for electrons": "an error in a change of 1.63 eV, against a bar of 0.50 and 1.60 for predicting no change"}}, "known_limit": "Against 12 measured cases on GaN and SiC, ten of this method's conduction edges were within about 0.8 eV, as often high as low. MgO's was about 3 eV too low, and that of an oxide of Al and Ti 1.5 eV too high. So a change in the barrier for electrons between insulators was no better than predicting none.", "caveats": ["By our own rule, a cell is partly crystallised if its cations' strongest Bragg peak is over half a perfect crystal's. Glassy ones have 0.15 to 0.4 of it, and some lie between.", "The hybrid's gaps of these glasses can miss those of real films by about 2 eV either way. Silica's is 9.9 eV against a measured 8.9 (Afanas'ev and Stesmans, 2000), and MgO's barriers on GaN are 2.3 eV for holes and 0.1 for electrons, against a measured 1.2 and 2.8 (Supardan and colleagues, 2019)."], "quench_ps": 13.8, "partly_crystallised": false, "strongest_bragg_peak_of_the_cations": 0.283, "barriers_ev": {"electrons": -0.338, "holes": 2.121}, "r2scan_gap_at_one_k_point_ev": 1.969, "largest_force_left_ev_angstrom": 0.065, "structure_from_learned_potential": {"lattice_angstrom": [[9.228, 5.328, 0.0], [-9.228, 5.328, 0.0], [0.0, 0.0, 49.64]], "sites_fractional": [["Si", 0.0031, 0.5068, 0.5522], ["Si", 0.1691, 0.8363, 0.5528], ["Si", 0.0027, 0.0034, 0.5522], ["Si", 0.1685, 0.3364, 0.5524], ["Si", 0.3347, 0.669, 0.5527], ["Si", 0.3337, 0.1669, 0.5524], ["Si", 0.5007, 0.5013, 0.5516], ["Si", 0.6679, 0.8372, 0.5521], ["Si", 0.5033, 0.0015, 0.5507], ["Si", 0.6674, 0.3357, 0.5512], ["Si", 0.8349, 0.6722, 0.552], ["Si", 0.8374, 0.1719, 0.5519], ["C", 0.1697, 0.6711, 0.5396], ["C", 0.335, 0.0016, 0.5396], ["C", 0.1687, 0.1695, 0.5397], ["C", 0.3344, 0.5024, 0.5396], ["C", 0.501, 0.8339, 0.5391], ["C", 0.4995, 0.334, 0.5392], ["C", 0.6674, 0.6696, 0.5394], ["C", 0.8353, 0.0034, 0.5398], ["C", 0.6698, 0.1695, 0.539], ["C", 0.8347, 0.5042, 0.5396], ["C", 0.0029, 0.8365, 0.5396], ["C", 0.0026, 0.3382, 0.5395], ["Si", 0.1672, 0.6675, 0.5015], ["Si", 0.3331, 0.0001, 0.5014], ["Si", 0.1671, 0.1672, 0.5015], ["Si", 0.3333, 0.5004, 0.5015], ["Si", 0.4999, 0.8329, 0.5012], ["Si", 0.4995, 0.3332, 0.5013], ["Si", 0.6667, 0.6672, 0.5014], ["Si", 0.8336, 0.0005, 0.5015], ["Si", 0.6673, 0.1671, 0.5011], ["Si", 0.8337, 0.5009, 0.5014], ["Si", 0.0006, 0.8338, 0.5015], ["Si", 0.0005, 0.3342, 0.5014], ["C", 0.1667, 0.5, 0.4888], ["C", 0.3333, 0.8333, 0.4888], ["C", 0.1667, 1.0, 0.4888], ["C", 0.3333, 0.3333, 0.4888], ["C", 0.5, 0.6667, 0.4888], ["C", 0.5, 0.1667, 0.4888], ["C", 0.6667, 0.5, 0.4888], ["C", 0.8333, 0.8333, 0.4888], ["C", 0.6667, 1.0, 0.4888], ["C", 0.8333, 0.3333, 0.4888], ["C", 0.0, 0.6667, 0.4888], ["C", 0.0, 0.1667, 0.4888], ["Si", 0.1667, 0.5, 0.4506], ["Si", 0.3333, 0.8333, 0.4506], ["Si", 0.1667, 1.0, 0.4506], ["Si", 0.3333, 0.3333, 0.4506], ["Si", 0.5, 0.6667, 0.4506], ["Si", 0.5, 0.1667, 0.4506], ["Si", 0.6667, 0.5, 0.4506], ["Si", 0.8333, 0.8333, 0.4506], ["Si", 0.6667, 1.0, 0.4506], ["Si", 0.8333, 0.3333, 0.4506], ["Si", 0.0, 0.6667, 0.4506], ["Si", 0.0, 0.1667, 0.4506], ["C", 0.1667, 0.6667, 0.4379], ["C", 0.3333, 0.0, 0.4379], ["C", 0.1667, 0.1667, 0.4379], ["C", 0.3333, 0.5, 0.4379], ["C", 0.5, 0.8333, 0.4379], ["C", 0.5, 0.3333, 0.4379], ["C", 0.6667, 0.6667, 0.4379], ["C", 0.8333, 0.0, 0.4379], ["C", 0.6667, 0.1667, 0.4379], ["C", 0.8333, 0.5, 0.4379], ["C", 0.0, 0.8333, 0.4379], ["C", 0.0, 0.3333, 0.4379], ["Si", 0.1667, 0.6667, 0.3999], ["Si", 0.3333, 0.0, 0.3999], ["Si", 0.1667, 0.1667, 0.3999], ["Si", 0.3333, 0.5, 0.3999], ["Si", 0.5, 0.8333, 0.3999], ["Si", 0.5, 0.3333, 0.3999], ["Si", 0.6667, 0.6667, 0.3999], ["Si", 0.8333, 0.0, 0.3999], ["Si", 0.6667, 0.1667, 0.3999], ["Si", 0.8333, 0.5, 0.3999], ["Si", 0.0, 0.8333, 0.3999], ["Si", 0.0, 0.3333, 0.3999], ["C", 1.0, 0.5, 0.3873], ["C", 0.1667, 0.8333, 0.3873], ["C", 0.0, 0.0, 0.3873], ["C", 0.1667, 0.3333, 0.3873], ["C", 0.3333, 0.6667, 0.3873], ["C", 0.3333, 0.1667, 0.3873], ["C", 0.5, 0.5, 0.3873], ["C", 0.6667, 0.8333, 0.3873], ["C", 0.5, 1.0, 0.3873], ["C", 0.6667, 0.3333, 0.3873], ["C", 0.8333, 0.6667, 0.3873], ["C", 0.8333, 0.1667, 0.3873], ["Si", 1.0, 0.5, 0.3492], ["Si", 0.1667, 0.8333, 0.3492], ["Si", 0.0, 0.0, 0.3492], ["Si", 0.1667, 0.3333, 0.3492], ["Si", 0.3333, 0.6667, 0.3492], ["Si", 0.3333, 0.1667, 0.3492], ["Si", 0.5, 0.5, 0.3492], ["Si", 0.6667, 0.8333, 0.3492], ["Si", 0.5, 1.0, 0.3492], ["Si", 0.6667, 0.3333, 0.3492], ["Si", 0.8333, 0.6667, 0.3492], ["Si", 0.8333, 0.1667, 0.3492], ["C", 0.1667, 0.6667, 0.3365], ["C", 0.3333, 0.0, 0.3365], ["C", 0.1667, 0.1667, 0.3365], ["C", 0.3333, 0.5, 0.3365], ["C", 0.5, 0.8333, 0.3365], ["C", 0.5, 0.3333, 0.3365], ["C", 0.6667, 0.6667, 0.3365], ["C", 0.8333, 0.0, 0.3365], ["C", 0.6667, 0.1667, 0.3365], ["C", 0.8333, 0.5, 0.3365], ["C", 0.0, 0.8333, 0.3365], ["C", 0.0, 0.3333, 0.3365], ["H", 0.1667, 0.6667, 0.3149], ["H", 0.3333, 0.0, 0.3149], ["H", 0.1667, 0.1667, 0.3149], ["H", 0.3333, 0.5, 0.3149], ["H", 0.5, 0.8333, 0.3149], ["H", 0.5, 0.3333, 0.3149], ["H", 0.6667, 0.6667, 0.3149], ["H", 0.8333, 0.0, 0.3149], ["H", 0.6667, 0.1667, 0.3149], ["H", 0.8333, 0.5, 0.3149], ["H", 0.0, 0.8333, 0.3149], ["H", 0.0, 0.3333, 0.3149], ["Si", 0.9982, 0.4988, 0.01], ["Si", 0.167, 0.8407, 0.9991], ["Si", 0.9997, 0.0026, 0.9978], ["Si", 0.1691, 0.3369, 0.9992], ["Si", 0.3315, 0.6683, 0.9999], ["Si", 0.3377, 0.1733, 0.9979], ["Si", 0.5024, 0.5027, 0.9994], ["Si", 0.6612, 0.8342, 0.9979], ["Si", 0.4986, 0.0011, 0.9989], ["Si", 0.6674, 0.3309, 0.0006], ["Si", 0.8345, 0.6685, 0.9983], ["Si", 0.8312, 0.1651, 0.9989], ["C", 0.1651, 0.6693, 0.0128], ["C", 0.334, 0.0033, 0.0121], ["C", 0.1669, 0.1692, 0.0115], ["C", 0.3332, 0.5022, 0.0125], ["C", 0.4968, 0.8338, 0.0124], ["C", 0.503, 0.3367, 0.0127], ["C", 0.6689, 0.6703, 0.0116], ["C", 0.8317, 0.9998, 0.0116], ["C", 0.6666, 0.1646, 0.0129], ["C", 0.8324, 0.502, 0.0134], ["C", 0.9991, 0.8358, 0.0118], ["C", 0.9993, 0.3311, 0.0128], ["Si", 0.1677, 0.6686, 0.0516], ["Si", 0.3336, 0.0012, 0.0501], ["Si", 0.1671, 0.1669, 0.0498], ["Si", 0.334, 0.5001, 0.0504], ["Si", 0.5001, 0.8336, 0.0503], ["Si", 0.4998, 0.3334, 0.0504], ["Si", 0.6674, 0.668, 0.05], ["Si", 0.8325, 0.9993, 0.0499], ["Si", 0.6658, 0.1651, 0.0505], ["Si", 0.8319, 0.5008, 0.0518], ["Si", 0.9997, 0.8347, 0.05], ["Si", 0.9998, 0.3313, 0.0516], ["C", 0.1667, 0.5, 0.0633], ["C", 0.3333, 0.8333, 0.0633], ["C", 0.1667, 1.0, 0.0633], ["C", 0.3333, 0.3333, 0.0633], ["C", 0.5, 0.6667, 0.0633], ["C", 0.5, 0.1667, 0.0633], ["C", 0.6667, 0.5, 0.0633], ["C", 0.8333, 0.8333, 0.0633], ["C", 0.6667, 1.0, 0.0633], ["C", 0.8333, 0.3333, 0.0633], ["C", 0.0, 0.6667, 0.0633], ["C", 0.0, 0.1667, 0.0633], ["Si", 0.1667, 0.5, 0.1014], ["Si", 0.3333, 0.8333, 0.1014], ["Si", 0.1667, 1.0, 0.1014], ["Si", 0.3333, 0.3333, 0.1014], ["Si", 0.5, 0.6667, 0.1014], ["Si", 0.5, 0.1667, 0.1014], ["Si", 0.6667, 0.5, 0.1014], ["Si", 0.8333, 0.8333, 0.1014], ["Si", 0.6667, 1.0, 0.1014], ["Si", 0.8333, 0.3333, 0.1014], ["Si", 0.0, 0.6667, 0.1014], ["Si", 0.0, 0.1667, 0.1014], ["C", 0.1667, 0.6667, 0.1141], ["C", 0.3333, 0.0, 0.1141], ["C", 0.1667, 0.1667, 0.1141], ["C", 0.3333, 0.5, 0.1141], ["C", 0.5, 0.8333, 0.1141], ["C", 0.5, 0.3333, 0.1141], ["C", 0.6667, 0.6667, 0.1141], ["C", 0.8333, 0.0, 0.1141], ["C", 0.6667, 0.1667, 0.1141], ["C", 0.8333, 0.5, 0.1141], ["C", 0.0, 0.8333, 0.1141], ["C", 0.0, 0.3333, 0.1141], ["Si", 0.1667, 0.6667, 0.1522], ["Si", 0.3333, 0.0, 0.1522], ["Si", 0.1667, 0.1667, 0.1522], ["Si", 0.3333, 0.5, 0.1522], ["Si", 0.5, 0.8333, 0.1522], ["Si", 0.5, 0.3333, 0.1522], ["Si", 0.6667, 0.6667, 0.1522], ["Si", 0.8333, 0.0, 0.1522], ["Si", 0.6667, 0.1667, 0.1522], ["Si", 0.8333, 0.5, 0.1522], ["Si", 0.0, 0.8333, 0.1522], ["Si", 0.0, 0.3333, 0.1522], ["C", 1.0, 0.5, 0.1647], ["C", 0.1667, 0.8333, 0.1647], ["C", 0.0, 0.0, 0.1647], ["C", 0.1667, 0.3333, 0.1647], ["C", 0.3333, 0.6667, 0.1647], ["C", 0.3333, 0.1667, 0.1647], ["C", 0.5, 0.5, 0.1647], ["C", 0.6667, 0.8333, 0.1647], ["C", 0.5, 1.0, 0.1647], ["C", 0.6667, 0.3333, 0.1647], ["C", 0.8333, 0.6667, 0.1647], ["C", 0.8333, 0.1667, 0.1647], ["Si", 1.0, 0.5, 0.2029], ["Si", 0.1667, 0.8333, 0.2029], ["Si", 0.0, 0.0, 0.2029], ["Si", 0.1667, 0.3333, 0.2029], ["Si", 0.3333, 0.6667, 0.2029], ["Si", 0.3333, 0.1667, 0.2029], ["Si", 0.5, 0.5, 0.2029], ["Si", 0.6667, 0.8333, 0.2029], ["Si", 0.5, 1.0, 0.2029], ["Si", 0.6667, 0.3333, 0.2029], ["Si", 0.8333, 0.6667, 0.2029], ["Si", 0.8333, 0.1667, 0.2029], ["C", 0.1667, 0.6667, 0.2156], ["C", 0.3333, 0.0, 0.2156], ["C", 0.1667, 0.1667, 0.2156], ["C", 0.3333, 0.5, 0.2156], ["C", 0.5, 0.8333, 0.2156], ["C", 0.5, 0.3333, 0.2156], ["C", 0.6667, 0.6667, 0.2156], ["C", 0.8333, 0.0, 0.2156], ["C", 0.6667, 0.1667, 0.2156], ["C", 0.8333, 0.5, 0.2156], ["C", 0.0, 0.8333, 0.2156], ["C", 0.0, 0.3333, 0.2156], ["H", 0.1667, 0.6667, 0.2371], ["H", 0.3333, 0.0, 0.2371], ["H", 0.1667, 0.1667, 0.2371], ["H", 0.3333, 0.5, 0.2371], ["H", 0.5, 0.8333, 0.2371], ["H", 0.5, 0.3333, 0.2371], ["H", 0.6667, 0.6667, 0.2371], ["H", 0.8333, 0.0, 0.2371], ["H", 0.6667, 0.1667, 0.2371], ["H", 0.8333, 0.5, 0.2371], ["H", 0.0, 0.8333, 0.2371], ["H", 0.0, 0.3333, 0.2371], ["O", 0.4261, 0.34, 0.9013], ["Mg", 0.0064, 0.358, 0.6046], ["Mg", 0.6996, 0.0801, 0.718], ["Sr", 0.0399, 0.5997, 0.9497], ["Mg", 0.0048, 0.8397, 0.605], ["O", 0.5107, 0.0004, 0.5837], ["O", 0.456, 0.9356, 0.9108], ["O", 0.654, 0.3977, 0.8473], ["Sr", 0.9624, 0.1783, 0.7832], ["O", 0.1297, 0.5378, 0.8476], ["O", 0.1658, 0.3392, 0.5855], ["Mg", 0.655, 0.1725, 0.6547], ["O", 0.4584, 0.5755, 0.857], ["Sr", 0.0932, 0.6274, 0.8032], ["Sr", 0.8394, 0.7901, 0.6723], ["Mg", 0.3667, 0.0102, 0.6065], ["Mg", 0.4948, 0.3252, 0.6061], ["Sr", 0.8378, 0.0078, 0.6182], ["O", 0.3949, 0.3814, 0.6329], ["Sr", 0.1291, 0.903, 0.748], ["O", 0.8231, 0.7697, 0.8441], ["O", 0.6437, 0.834, 0.9652], ["O", 0.6904, 0.3319, 0.9689], ["O", 0.349, 0.1843, 0.9659], ["O", 0.3101, 0.8398, 0.7008], ["Mg", 0.3377, 0.5083, 0.9498], ["O", 0.646, 0.4469, 0.7435], ["O", 0.3155, 0.6656, 0.9672], ["O", 0.175, 0.3586, 0.7456], ["O", 0.3363, 0.8511, 0.631], ["O", 0.8867, 0.3601, 0.8015], ["Sr", 0.6769, 0.27, 0.7681], ["O", 0.9741, 0.7452, 0.7066], ["Mg", 0.0269, 0.4714, 0.6572], ["O", 0.0697, 0.6449, 0.9049], ["O", 0.6115, 0.1631, 0.6927], ["O", 0.4045, 0.6306, 0.9185], ["Sr", 0.0206, 0.1197, 0.7189], ["Sr", 0.2017, 0.233, 0.8779], ["Sr", 0.5337, 0.2003, 0.8813], ["Mg", 0.296, 0.5135, 0.8316], ["O", 0.1206, 0.8676, 0.7967], ["Sr", 0.4148, 0.3958, 0.7254], ["Mg", 0.4898, 0.5495, 0.8953], ["Mg", 0.7126, 0.2777, 0.8283], ["O", 0.5017, 0.4982, 0.5847], ["Sr", 0.4985, 0.8299, 0.6685], ["O", 0.1612, 0.479, 0.6303], ["O", 0.5167, 0.9984, 0.7426], ["Sr", 0.6234, 0.4384, 0.9348], ["O", 0.1657, 0.833, 0.9668], ["O", 0.0347, 0.6538, 0.6418], ["Sr", 0.2928, 0.0809, 0.8212], ["Sr", 0.8653, 0.8153, 0.7988], ["O", 0.664, 0.8376, 0.5854], ["O", 0.1617, 0.3485, 0.9662], ["O", 0.0054, 0.0024, 0.585], ["Mg", 0.3827, 0.7902, 0.7334], ["O", 0.6009, 0.5732, 0.6913], ["O", 0.2194, 0.0175, 0.8672], ["O", 0.708, 0.6475, 0.8974], ["Sr", 0.8051, 0.8151, 0.9364], ["Mg", 0.4957, 0.838, 0.6089], ["Sr", 0.3047, 0.7148, 0.8849], ["Mg", 0.4728, 0.8226, 0.9425], ["Mg", 0.5347, 0.5406, 0.6541], ["O", 0.2784, 0.1185, 0.7184], ["O", 0.1716, 0.8411, 0.5864], ["O", 0.0099, 0.5176, 0.5851], ["O", 0.007, 0.186, 0.9077], ["O", 0.4986, 0.5084, 0.967], ["O", 0.8432, 0.175, 0.9659], ["Sr", 0.5261, 0.9, 0.7919], ["Mg", 0.1096, 0.6728, 0.7092], ["O", 0.7124, 0.2845, 0.9151], ["O", 0.5239, 0.1873, 0.6282], ["O", 0.0112, 0.4754, 0.6962], ["O", 0.661, 0.3299, 0.584], ["O", 0.1677, 0.6359, 0.7457], ["Sr", 0.9297, 0.3636, 0.8928], ["Mg", 0.6679, 0.1668, 0.6043], ["O", 0.9956, 0.007, 0.9648], ["O", 0.7624, 0.9674, 0.8061], ["O", 0.8392, 0.6544, 0.9656], ["O", 0.7559, 0.9468, 0.6998], ["Mg", 0.2894, 0.5511, 0.7637], ["O", 0.5041, 0.6841, 0.6316], ["Sr", 0.3008, 0.0098, 0.9341], ["O", 0.3351, 0.1604, 0.5858], ["Mg", 0.0368, 0.416, 0.7324], ["O", 0.1464, 0.2909, 0.8261], ["O", 0.7239, 0.6299, 0.6368], ["O", 0.3229, 0.6358, 0.7991], ["Mg", 0.6597, 0.5795, 0.8563], ["O", 0.6379, 0.0056, 0.6343], ["Mg", 0.3386, 0.5126, 0.6115], ["Sr", 0.1847, 0.8799, 0.663], ["Sr", 0.181, 0.1876, 0.6203], ["O", 0.8516, 0.3066, 0.6366], ["Sr", 0.707, 0.7419, 0.7317], ["Mg", 0.9953, 0.343, 0.8339], ["Sr", 0.9973, 0.7723, 0.8742], ["O", 0.5361, 0.1234, 0.8084], ["O", 0.8575, 0.2315, 0.7394], ["O", 0.9401, 0.9565, 0.7546], ["Mg", 0.0106, 0.1792, 0.9465], ["Mg", 0.1796, 0.6716, 0.6127], ["Mg", 0.6487, 0.6683, 0.6045], ["Sr", 0.767, 0.9662, 0.8539], ["Mg", 0.4253, 0.0605, 0.7126], ["O", 0.8424, 0.1825, 0.5853], ["Mg", 0.6764, 0.1707, 0.9474], ["Sr", 0.7574, 0.4553, 0.7025], ["O", 0.505, 0.0032, 0.9658], ["Sr", 0.8224, 0.503, 0.6175], ["O", 0.3363, 0.6712, 0.5858], ["O", 0.025, 0.9494, 0.639], ["O", 0.8166, 0.2158, 0.8535], ["O", 0.8341, 0.6856, 0.5851], ["O", 0.465, 0.6714, 0.7432]]}, "structure_after_r2scan": {"lattice_angstrom": [[9.228, 5.328, 0.0], [-9.228, 5.328, 0.0], [0.0, 0.0, 49.64]], "sites_fractional": [["Si", 0.0027, 0.5047, 0.5522], ["Si", 0.1686, 0.834, 0.5527], ["Si", 0.0013, 0.0018, 0.552], ["Si", 0.168, 0.3337, 0.5521], ["Si", 0.3335, 0.666, 0.5528], ["Si", 0.3328, 0.1645, 0.5524], ["Si", 0.4992, 0.4983, 0.5517], ["Si", 0.6666, 0.8341, 0.5523], ["Si", 0.5023, 0.999, 0.5508], ["Si", 0.6663, 0.3332, 0.5515], ["Si", 0.8335, 0.6696, 0.5521], ["Si", 0.8358, 0.1687, 0.5517], ["C", 0.1688, 0.6688, 0.5397], ["C", 0.3343, 0.9995, 0.5396], ["C", 0.168, 0.1673, 0.5396], ["C", 0.3338, 0.5004, 0.5396], ["C", 0.5001, 0.8317, 0.5393], ["C", 0.499, 0.3319, 0.5394], ["C", 0.6663, 0.667, 0.5396], ["C", 0.8338, 0.0007, 0.5397], ["C", 0.6685, 0.1674, 0.5391], ["C", 0.8339, 0.5019, 0.5399], ["C", 0.0019, 0.8345, 0.5397], ["C", 0.0017, 0.3359, 0.5396], ["Si", 0.1672, 0.6672, 0.5016], ["Si", 0.3331, 0.9997, 0.5014], ["Si", 0.167, 0.1668, 0.5015], ["Si", 0.3333, 0.5001, 0.5015], ["Si", 0.4998, 0.8325, 0.5014], ["Si", 0.4994, 0.3328, 0.5014], ["Si", 0.6665, 0.6667, 0.5015], ["Si", 0.8332, 1.0, 0.5015], ["Si", 0.6671, 0.1668, 0.5012], ["Si", 0.8335, 0.5005, 0.5016], ["Si", 0.0005, 0.8334, 0.5016], ["Si", 0.0003, 0.3339, 0.5015], ["C", 0.1667, 0.5, 0.4888], ["C", 0.3333, 0.8333, 0.4888], ["C", 0.1667, 1.0, 0.4888], ["C", 0.3333, 0.3333, 0.4888], ["C", 0.5, 0.6667, 0.4888], ["C", 0.5, 0.1667, 0.4888], ["C", 0.6667, 0.5, 0.4888], ["C", 0.8333, 0.8333, 0.4888], ["C", 0.6667, 1.0, 0.4888], ["C", 0.8333, 0.3333, 0.4888], ["C", 0.0, 0.6667, 0.4888], ["C", 0.0, 0.1667, 0.4888], ["Si", 0.1667, 0.5, 0.4506], ["Si", 0.3333, 0.8333, 0.4506], ["Si", 0.1667, 1.0, 0.4506], ["Si", 0.3333, 0.3333, 0.4506], ["Si", 0.5, 0.6667, 0.4506], ["Si", 0.5, 0.1667, 0.4506], ["Si", 0.6667, 0.5, 0.4506], ["Si", 0.8333, 0.8333, 0.4506], ["Si", 0.6667, 1.0, 0.4506], ["Si", 0.8333, 0.3333, 0.4506], ["Si", 0.0, 0.6667, 0.4506], ["Si", 0.0, 0.1667, 0.4506], ["C", 0.1667, 0.6667, 0.4379], ["C", 0.3333, 0.0, 0.4379], ["C", 0.1667, 0.1667, 0.4379], ["C", 0.3333, 0.5, 0.4379], ["C", 0.5, 0.8333, 0.4379], ["C", 0.5, 0.3333, 0.4379], ["C", 0.6667, 0.6667, 0.4379], ["C", 0.8333, 0.0, 0.4379], ["C", 0.6667, 0.1667, 0.4379], ["C", 0.8333, 0.5, 0.4379], ["C", 0.0, 0.8333, 0.4379], ["C", 0.0, 0.3333, 0.4379], ["Si", 0.1667, 0.6667, 0.3999], ["Si", 0.3333, 0.0, 0.3999], ["Si", 0.1667, 0.1667, 0.3999], ["Si", 0.3333, 0.5, 0.3999], ["Si", 0.5, 0.8333, 0.3999], ["Si", 0.5, 0.3333, 0.3999], ["Si", 0.6667, 0.6667, 0.3999], ["Si", 0.8333, 0.0, 0.3999], ["Si", 0.6667, 0.1667, 0.3999], ["Si", 0.8333, 0.5, 0.3999], ["Si", 0.0, 0.8333, 0.3999], ["Si", 0.0, 0.3333, 0.3999], ["C", 1.0, 0.5, 0.3873], ["C", 0.1667, 0.8333, 0.3873], ["C", 0.0, 0.0, 0.3873], ["C", 0.1667, 0.3333, 0.3873], ["C", 0.3333, 0.6667, 0.3873], ["C", 0.3333, 0.1667, 0.3873], ["C", 0.5, 0.5, 0.3873], ["C", 0.6667, 0.8333, 0.3873], ["C", 0.5, 1.0, 0.3873], ["C", 0.6667, 0.3333, 0.3873], ["C", 0.8333, 0.6667, 0.3873], ["C", 0.8333, 0.1667, 0.3873], ["Si", 1.0, 0.5, 0.3492], ["Si", 0.1667, 0.8333, 0.3492], ["Si", 0.0, 0.0, 0.3492], ["Si", 0.1667, 0.3333, 0.3492], ["Si", 0.3333, 0.6667, 0.3492], ["Si", 0.3333, 0.1667, 0.3492], ["Si", 0.5, 0.5, 0.3492], ["Si", 0.6667, 0.8333, 0.3492], ["Si", 0.5, 1.0, 0.3492], ["Si", 0.6667, 0.3333, 0.3492], ["Si", 0.8333, 0.6667, 0.3492], ["Si", 0.8333, 0.1667, 0.3492], ["C", 0.1667, 0.6667, 0.3365], ["C", 0.3333, 0.0, 0.3365], ["C", 0.1667, 0.1667, 0.3365], ["C", 0.3333, 0.5, 0.3365], ["C", 0.5, 0.8333, 0.3365], ["C", 0.5, 0.3333, 0.3365], ["C", 0.6667, 0.6667, 0.3365], ["C", 0.8333, 0.0, 0.3365], ["C", 0.6667, 0.1667, 0.3365], ["C", 0.8333, 0.5, 0.3365], ["C", 0.0, 0.8333, 0.3365], ["C", 0.0, 0.3333, 0.3365], ["H", 0.1667, 0.6667, 0.3149], ["H", 0.3333, 0.0, 0.3149], ["H", 0.1667, 0.1667, 0.3149], ["H", 0.3333, 0.5, 0.3149], ["H", 0.5, 0.8333, 0.3149], ["H", 0.5, 0.3333, 0.3149], ["H", 0.6667, 0.6667, 0.3149], ["H", 0.8333, 0.0, 0.3149], ["H", 0.6667, 0.1667, 0.3149], ["H", 0.8333, 0.5, 0.3149], ["H", 0.0, 0.8333, 0.3149], ["H", 0.0, 0.3333, 0.3149], ["Si", 0.9986, 0.4983, 0.0103], ["Si", 0.1632, 0.8342, 0.9992], ["Si", 0.9993, 0.0002, 0.9982], ["Si", 0.1689, 0.3359, 0.9996], ["Si", 0.3312, 0.6661, 0.0], ["Si", 0.3376, 0.1721, 0.9979], ["Si", 0.502, 0.5014, 0.9993], ["Si", 0.6602, 0.8335, 0.9983], ["Si", 0.4965, 0.9984, 0.9991], ["Si", 0.6695, 0.3324, 0.0006], ["Si", 0.8328, 0.6677, 0.9987], ["Si", 0.8314, 0.1644, 0.9996], ["C", 0.1657, 0.6676, 0.0132], ["C", 0.3314, 0.0006, 0.0117], ["C", 0.1669, 0.1679, 0.0115], ["C", 0.3337, 0.5009, 0.0126], ["C", 0.4961, 0.8328, 0.0125], ["C", 0.5034, 0.3358, 0.0124], ["C", 0.6674, 0.6693, 0.0117], ["C", 0.8315, 0.9986, 0.0117], ["C", 0.6654, 0.1638, 0.0126], ["C", 0.833, 0.502, 0.0136], ["C", 0.9982, 0.834, 0.012], ["C", 0.9992, 0.3308, 0.0131], ["Si", 0.1677, 0.6682, 0.0518], ["Si", 0.3328, 0.0007, 0.0499], ["Si", 0.1673, 0.1667, 0.0498], ["Si", 0.3342, 0.5, 0.0504], ["Si", 0.4998, 0.8332, 0.0503], ["Si", 0.5, 0.3332, 0.0502], ["Si", 0.6671, 0.6679, 0.0499], ["Si", 0.8323, 0.9988, 0.0499], ["Si", 0.6654, 0.1648, 0.0505], ["Si", 0.8321, 0.5008, 0.0519], ["Si", 0.9994, 0.8343, 0.0501], ["Si", 0.9998, 0.3314, 0.0518], ["C", 0.1667, 0.5, 0.0633], ["C", 0.3333, 0.8333, 0.0633], ["C", 0.1667, 1.0, 0.0633], ["C", 0.3333, 0.3333, 0.0633], ["C", 0.5, 0.6667, 0.0633], ["C", 0.5, 0.1667, 0.0633], ["C", 0.6667, 0.5, 0.0633], ["C", 0.8333, 0.8333, 0.0633], ["C", 0.6667, 1.0, 0.0633], ["C", 0.8333, 0.3333, 0.0633], ["C", 0.0, 0.6667, 0.0633], ["C", 0.0, 0.1667, 0.0633], ["Si", 0.1667, 0.5, 0.1014], ["Si", 0.3333, 0.8333, 0.1014], ["Si", 0.1667, 1.0, 0.1014], ["Si", 0.3333, 0.3333, 0.1014], ["Si", 0.5, 0.6667, 0.1014], ["Si", 0.5, 0.1667, 0.1014], ["Si", 0.6667, 0.5, 0.1014], ["Si", 0.8333, 0.8333, 0.1014], ["Si", 0.6667, 1.0, 0.1014], ["Si", 0.8333, 0.3333, 0.1014], ["Si", 0.0, 0.6667, 0.1014], ["Si", 0.0, 0.1667, 0.1014], ["C", 0.1667, 0.6667, 0.1141], ["C", 0.3333, 0.0, 0.1141], ["C", 0.1667, 0.1667, 0.1141], ["C", 0.3333, 0.5, 0.1141], ["C", 0.5, 0.8333, 0.1141], ["C", 0.5, 0.3333, 0.1141], ["C", 0.6667, 0.6667, 0.1141], ["C", 0.8333, 0.0, 0.1141], ["C", 0.6667, 0.1667, 0.1141], ["C", 0.8333, 0.5, 0.1141], ["C", 0.0, 0.8333, 0.1141], ["C", 0.0, 0.3333, 0.1141], ["Si", 0.1667, 0.6667, 0.1522], ["Si", 0.3333, 0.0, 0.1522], ["Si", 0.1667, 0.1667, 0.1522], ["Si", 0.3333, 0.5, 0.1522], ["Si", 0.5, 0.8333, 0.1522], ["Si", 0.5, 0.3333, 0.1522], ["Si", 0.6667, 0.6667, 0.1522], ["Si", 0.8333, 0.0, 0.1522], ["Si", 0.6667, 0.1667, 0.1522], ["Si", 0.8333, 0.5, 0.1522], ["Si", 0.0, 0.8333, 0.1522], ["Si", 0.0, 0.3333, 0.1522], ["C", 1.0, 0.5, 0.1647], ["C", 0.1667, 0.8333, 0.1647], ["C", 0.0, 0.0, 0.1647], ["C", 0.1667, 0.3333, 0.1647], ["C", 0.3333, 0.6667, 0.1647], ["C", 0.3333, 0.1667, 0.1647], ["C", 0.5, 0.5, 0.1647], ["C", 0.6667, 0.8333, 0.1647], ["C", 0.5, 1.0, 0.1647], ["C", 0.6667, 0.3333, 0.1647], ["C", 0.8333, 0.6667, 0.1647], ["C", 0.8333, 0.1667, 0.1647], ["Si", 1.0, 0.5, 0.2029], ["Si", 0.1667, 0.8333, 0.2029], ["Si", 0.0, 0.0, 0.2029], ["Si", 0.1667, 0.3333, 0.2029], ["Si", 0.3333, 0.6667, 0.2029], ["Si", 0.3333, 0.1667, 0.2029], ["Si", 0.5, 0.5, 0.2029], ["Si", 0.6667, 0.8333, 0.2029], ["Si", 0.5, 1.0, 0.2029], ["Si", 0.6667, 0.3333, 0.2029], ["Si", 0.8333, 0.6667, 0.2029], ["Si", 0.8333, 0.1667, 0.2029], ["C", 0.1667, 0.6667, 0.2156], ["C", 0.3333, 0.0, 0.2156], ["C", 0.1667, 0.1667, 0.2156], ["C", 0.3333, 0.5, 0.2156], ["C", 0.5, 0.8333, 0.2156], ["C", 0.5, 0.3333, 0.2156], ["C", 0.6667, 0.6667, 0.2156], ["C", 0.8333, 0.0, 0.2156], ["C", 0.6667, 0.1667, 0.2156], ["C", 0.8333, 0.5, 0.2156], ["C", 0.0, 0.8333, 0.2156], ["C", 0.0, 0.3333, 0.2156], ["H", 0.1667, 0.6667, 0.2371], ["H", 0.3333, 0.0, 0.2371], ["H", 0.1667, 0.1667, 0.2371], ["H", 0.3333, 0.5, 0.2371], ["H", 0.5, 0.8333, 0.2371], ["H", 0.5, 0.3333, 0.2371], ["H", 0.6667, 0.6667, 0.2371], ["H", 0.8333, 0.0, 0.2371], ["H", 0.6667, 0.1667, 0.2371], ["H", 0.8333, 0.5, 0.2371], ["H", 0.0, 0.8333, 0.2371], ["H", 0.0, 0.3333, 0.2371], ["O", 0.4301, 0.3342, 0.8966], ["Mg", 0.0052, 0.3507, 0.6034], ["Mg", 0.6988, 0.0527, 0.7178], ["Sr", 0.009, 0.5719, 0.9506], ["Mg", 0.0054, 0.8401, 0.6033], ["O", 0.509, 0.9964, 0.5838], ["O", 0.42, 0.9028, 0.9109], ["O", 0.6847, 0.3529, 0.8527], ["Sr", 0.9418, 0.1225, 0.7817], ["O", 0.1283, 0.4711, 0.851], ["O", 0.1664, 0.3354, 0.5852], ["Mg", 0.6483, 0.1597, 0.6547], ["O", 0.4859, 0.5696, 0.8532], ["Sr", 0.0739, 0.575, 0.8096], ["Sr", 0.8391, 0.7624, 0.6719], ["Mg", 0.3637, 0.0032, 0.6063], ["Mg", 0.4931, 0.3194, 0.6066], ["Sr", 0.8353, 0.0025, 0.6184], ["O", 0.3865, 0.3692, 0.6331], ["Sr", 0.1265, 0.8588, 0.7485], ["O", 0.8227, 0.7083, 0.8414], ["O", 0.6413, 0.8336, 0.9655], ["O", 0.7014, 0.3396, 0.9688], ["O", 0.3519, 0.1841, 0.9658], ["O", 0.3046, 0.8103, 0.7001], ["Mg", 0.336, 0.5046, 0.9499], ["O", 0.6454, 0.4154, 0.746], ["O", 0.3158, 0.6613, 0.9673], ["O", 0.1692, 0.3226, 0.7448], ["O", 0.3328, 0.8426, 0.631], ["O", 0.8867, 0.3091, 0.8036], ["Sr", 0.6722, 0.2326, 0.7701], ["O", 0.9668, 0.7132, 0.7076], ["Mg", 0.0179, 0.4502, 0.6569], ["O", 0.0372, 0.6012, 0.905], ["O", 0.6058, 0.1331, 0.693], ["O", 0.4062, 0.6169, 0.9174], ["Sr", 0.0308, 0.0855, 0.7185], ["Sr", 0.1875, 0.2101, 0.8791], ["Sr", 0.5032, 0.1535, 0.882], ["Mg", 0.3015, 0.475, 0.8315], ["O", 0.1101, 0.8196, 0.7972], ["Sr", 0.4153, 0.3685, 0.727], ["Mg", 0.4941, 0.5444, 0.8926], ["Mg", 0.7137, 0.2167, 0.8305], ["O", 0.4983, 0.4927, 0.5849], ["Sr", 0.4991, 0.8224, 0.6676], ["O", 0.1565, 0.4658, 0.6302], ["O", 0.5095, 0.9612, 0.7425], ["Sr", 0.6064, 0.4192, 0.9341], ["O", 0.1538, 0.8137, 0.9669], ["O", 0.0326, 0.6391, 0.6447], ["Sr", 0.2643, 0.0421, 0.8221], ["Sr", 0.8515, 0.7547, 0.7961], ["O", 0.6619, 0.8316, 0.5857], ["O", 0.1609, 0.3468, 0.9667], ["O", 0.003, 0.001, 0.5849], ["Mg", 0.375, 0.7525, 0.732], ["O", 0.5955, 0.5429, 0.6923], ["O", 0.206, 0.992, 0.8695], ["O", 0.7131, 0.6437, 0.8968], ["Sr", 0.7989, 0.8098, 0.9374], ["Mg", 0.4936, 0.831, 0.6083], ["Sr", 0.2735, 0.678, 0.8871], ["Mg", 0.4652, 0.8153, 0.9427], ["Mg", 0.5265, 0.5232, 0.6548], ["O", 0.2743, 0.0848, 0.7189], ["O", 0.1709, 0.8375, 0.5864], ["O", 0.0108, 0.5144, 0.5853], ["O", 0.0065, 0.1845, 0.9098], ["O", 0.4981, 0.5052, 0.9668], ["O", 0.8439, 0.1746, 0.9667], ["Sr", 0.5034, 0.8525, 0.7905], ["Mg", 0.1027, 0.6399, 0.7072], ["O", 0.681, 0.2489, 0.9155], ["O", 0.518, 0.1778, 0.6287], ["O", 0.9991, 0.4395, 0.6959], ["O", 0.6595, 0.3259, 0.5844], ["O", 0.1636, 0.6023, 0.7435], ["Sr", 0.8948, 0.3237, 0.8898], ["Mg", 0.6665, 0.1624, 0.6044], ["O", 0.9947, 0.0017, 0.9652], ["O", 0.7378, 0.8984, 0.8024], ["O", 0.8336, 0.6517, 0.966], ["O", 0.7533, 0.9182, 0.6997], ["Mg", 0.2745, 0.5157, 0.7637], ["O", 0.5015, 0.6743, 0.6319], ["Sr", 0.2917, 0.9954, 0.9364], ["O", 0.3335, 0.1564, 0.5858], ["Mg", 0.0301, 0.3802, 0.7316], ["O", 0.1632, 0.2432, 0.8261], ["O", 0.7125, 0.6076, 0.6369], ["O", 0.3021, 0.5911, 0.8], ["Mg", 0.6634, 0.5257, 0.8567], ["O", 0.634, 0.9958, 0.634], ["Mg", 0.3364, 0.5038, 0.6109], ["Sr", 0.1864, 0.8712, 0.6634], ["Sr", 0.1756, 0.1791, 0.6195], ["O", 0.844, 0.294, 0.6359], ["Sr", 0.7027, 0.7202, 0.7316], ["Mg", 0.9996, 0.2772, 0.8347], ["Sr", 0.9762, 0.7527, 0.8787], ["O", 0.5281, 0.0821, 0.8104], ["O", 0.8504, 0.1984, 0.7406], ["O", 0.9424, 0.9219, 0.7543], ["Mg", 0.01, 0.1762, 0.9478], ["Mg", 0.1777, 0.6616, 0.6133], ["Mg", 0.6458, 0.6605, 0.6048], ["Sr", 0.7169, 0.8656, 0.8502], ["Mg", 0.4219, 0.0283, 0.7133], ["O", 0.8397, 0.1765, 0.5851], ["Mg", 0.6742, 0.1663, 0.9497], ["Sr", 0.753, 0.4295, 0.704], ["O", 0.5003, 0.9986, 0.9659], ["Sr", 0.8262, 0.4989, 0.6171], ["O", 0.334, 0.6653, 0.586], ["O", 0.0209, 0.9364, 0.639], ["O", 0.8174, 0.1392, 0.8525], ["O", 0.8323, 0.6817, 0.5854], ["O", 0.4577, 0.6379, 0.7446]]}, "definitions": "The barrier for holes is the channel's valence edge less the insulator's, and that for electrons is the insulator's conduction edge less the channel's. By our own rule, the glass's valence edge passes over one filled level for every 20 anions, which in oxides usually puts it 0.2 to 0.7 eV under the highest, and with nitrogen can put it further. Its conduction edge passes over up to as many empty levels that are spread over fewer than ten atoms.", "run_times": ["r²SCAN and HSE06 on the channel's crystal (8 atoms): 8 s on 16 vCPUs (Intel Xeon).", "melt, quench and vibrations of the glass with PET-MAD, 6 runs (116 atoms): 2,060 to 2,735 s each on 4 vCPUs (AMD EPYC).", "r²SCAN relaxation of the glass in the DFT code, 6 runs (116 atoms): 131 to 851 s each on 16 vCPUs (AMD EPYC).", "levels of the glass in the DFT code, once with HSE06 and twice with dielectric-dependent PBE0, 6 runs (116 atoms): 345 to 571 s each on 16 vCPUs (AMD EPYC, Intel Xeon).", "melt and quench of the insulator on the channel with PET-MAD, 10 runs (288 atoms): 709 to 2,894 s each on 16 vCPUs (AMD EPYC, Intel Xeon).", "r²SCAN relaxation of the stack in the DFT code, 10 runs (384 atoms): 237 to 1,064 s each on 16 vCPUs (AMD EPYC, Intel Xeon)."]}